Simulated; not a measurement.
{"formula": "ScCrF5", "space_group": "P2_1/c", "property": "relaxed structure and formation energy", "method": {"name": "r²SCAN+U (U = 1 eV on Cr)", "program": "dft", "known_error": "On oxides and halides with a U in our tests, it missed measured formation enthalpies by 0.03 eV per atom and volumes by 1% on average. Its competing phases and elements may have used any of our builds. Put on one zero, their energies agreed within 0.13 meV per atom in nine of ten, but about one magnetic run in fifty ended in another state."}, "notes": ["A learned potential took the relaxation's first steps, and DFT finished it. No distortion of lower symmetry was looked for, except any that an order of spins or orbitals brings, so the crystal may be unstable against one.", "The hull is built from a list of measured and predicted phases of these elements, in the same method. Most of those were relaxed by a learned potential and then loosely by DFT, which in a few left the potential's cell as it was.", "The energies of the metals with a U, and of O₂, F₂ and Cl₂, each have a shift that is fitted to measured formation enthalpies.", "In our tests on fluorides of Cr and Co, the method favoured the metal's higher valence by about 0.2 eV per metal atom, which bears on the energy above the hull.", "A label such as F1 counts that element's sites, in the structure's order.", "The formation energy is relative to hcp Sc (ferromagnetic in r²SCAN, unlike the real metal; the moments lower that metal by about 40 meV per Sc atom), Cr's fitted energy and F₂'s fitted energy.", "Our list of phases has no other structure of this formula, so none was compared.", "In our tests on five chlorides and bromides, the gap in r²SCAN with a U was up to 1.5 eV too narrow. We have tested no fluoride, whose gap may be several eV too narrow.", "r²SCAN+U can choose the wrong magnetic order, or give one to a crystal that really has none."], "caution": "Some of these results are doubtful; see the notes after them.", "structure": {"cell": {"a": 5.433, "b": 9.986, "c": 7.954, "beta": 105.61}, "sites": [["Sc", "4e", 0.0766, 0.2439, 0.363], ["Cr", "4e", 0.4978, 0.5035, 0.7231], ["F", "4e", 0.106, 0.2163, 0.6184], ["F", "4e", 0.1909, 0.605, 0.2156], ["F", "4e", 0.1932, 0.6167, 0.6617], ["F", "4e", 0.3505, 0.1046, 0.3789], ["F", "4e", 0.3527, 0.1116, 0.937]], "relaxed_in": "r²SCAN+U (U = 1 eV on Cr)", "before_relaxation": {"source": "a calculated one from the Alexandria database", "space_group": "P2_1/c", "cell": {"a": 5.509, "b": 10.189, "c": 8.032, "beta": 105.81}, "sites": [["Sc", "4e", 0.0763, 0.2444, 0.3635], ["Cr", "4e", 0.4976, 0.5023, 0.7233], ["F", "4e", 0.1089, 0.2175, 0.6195], ["F", "4e", 0.1894, 0.607, 0.2133], ["F", "4e", 0.195, 0.6193, 0.665], ["F", "4e", 0.3483, 0.1057, 0.3811], ["F", "4e", 0.3497, 0.1106, 0.9383]]}}, "values": {"formation_energy_eV_per_atom": -3.579, "energy_above_hull_meV_per_atom": 24, "band_gap_eV": 2.8, "gap_is_direct": false, "least_direct_gap_eV": 2.83, "density_g_per_cm3": 3.07, "volume_Å3_per_atom": 14.84, "magnetic_order": "ferromagnetic", "kind_of_order_is_decided_in_this_method": false, "net_moment_μB_per_formula_unit": 4.0, "dimensions_of_bonding": 3, "is_polar": false, "nearest_neighbours_Å": {"Cr–F": 1.95, "Sc–F": 1.98}, "neighbours": {"Sc": "6 F at 1.98 to 2.05 Å [ScF₆ octahedron, angles 84 to 94°]", "Cr": "5 F (4 at 1.95 to 2.00 and 1 at 2.48 Å) [distorted CrF₅ square pyramid]", "F1": "2 Sc at 2.01 and 2.03 Å (159° apart)", "F2, F3 and F4": "1 Cr at 1.95 to 1.97 Å and 1 Sc at 1.98 to 2.02 Å (Cr–F–Sc 139 to 168°)", "F5": "2 Cr at 2.00 and 2.48 Å and 1 Sc at 2.05 Å"}, "shortest_distances_of_other_pairs_Å": {"Cr–Cr": 3.56, "Sc–Cr": 3.61, "Sc–Sc": 3.98}, "lowest_mixture_of_other_formulas": [{"formula": "ScCrF6", "space_group": "R-3", "share_of_atoms": 0.762, "formation_energy_eV_per_atom": -3.661, "structure_is_from": "our own calculations"}, {"formula": "ScF3", "space_group": "Pm-3m", "share_of_atoms": 0.191, "formation_energy_eV_per_atom": -4.272, "structure_is_from": "the Materials Project"}, {"formula": "Cr", "share_of_atoms": 0.048}], "energy_above_that_mixture_meV_per_atom": 24}, "notes_on_the_results": {"notes": ["Through its 6 F, Sc shares corners with 2 Sc (Sc–F–Sc 159°) and 5 Cr. Through its 5 F, Cr shares an edge with 1 Cr, and corners with 5 Sc.", "The lowest calculated mixture of competing phases rests on the fitted energy of Cr, with which that metal's compounds are usually off by 0.1 eV for each of its atoms, and seldom by over 0.3. Alloys and other metal-rich compounds of Cr are left out in r²SCAN+U, and one of them might lower the mixture.", "The magnetic order is undecided, since the lowest states are too close to rank with confidence.", "The gap depends on the order: in r²SCAN+U and on the same k-points, another state, with opposed spins and no net moment, has a gap that is 0.15 eV wider.", "Occupations of the d shells' natural orbitals, out of 1 for each spin, with U = 1 eV on Cr: Cr, majority 0.99, 0.98 × 2, 0.94, 0.18 and minority 0.13, 0.05 × 2, 0.03 × 2.", "The electrons with a U may settle in several states, and this is the lowest that a search found in this cell.", "The band gap is indirect, from the zone-boundary point k = (0.5, 0, 0) to Γ. Both edges of the gap belong to the majority spin. The least direct gap within one spin lies at Γ. Here k is in the reciprocal axes of the conventional cell."]}, "run_times": {"relaxation_and_ground_state": ["The learned potential PET-OMat, first guess at the structure, which DFT may not use (28 atoms): 11 s on 4 vCPUs (AMD EPYC).", "r²SCAN+U single point, 20 runs (spin-polarised): from 10 s (28 atoms, 24 k-points, light settings) to 66 s (28 atoms, 108 k-points) on 16 vCPUs, summing to 7.5 min.", "r²SCAN+U single point, 2 runs (28 atoms, 12 k-points, spin-polarised, light settings): 18 to 19 s each on 4 vCPUs (AMD EPYC).", "r²SCAN+U search for the lowest filling of the orbitals, 2 runs (28 atoms, 6 k-points, spin-polarised, light settings): 20 to 85 s each on 4 vCPUs (AMD EPYC).", "r²SCAN+U relaxation (28 atoms, 24 k-points, spin-polarised, 6 steps): 25 s on 16 vCPUs (AMD EPYC).", "r²SCAN+U single point with band energies, 2 runs (28 atoms, 108 k-points, spin-polarised): 35 s (bands at 35 k-points) and 58 s (bands at 76 k-points) on 16 vCPUs (AMD EPYC).", "Together these used 2.7 vCPU-hours."]}}